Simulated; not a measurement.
{"formula": "Sr2Au3Zn4Ga", "space_group": "P-4m2", "property": "Mössbauer parameters", "of": {"nucleus": "197Au"}, "method": {"name": "r²SCAN", "program": "dft", "known_error": "Those of linear gold(I) were 11 to 38% too small, and those of square-planar gold(III) up to 1.9 mm/s off, most of all where the measured one is near zero."}, "notes": ["Spin–orbit coupling is left out, which can move the gradients at and beside Au. In our tests it moved some heavy elements' by next to nothing, and Bi's in Bi₂Se₃ by over half.", "The line was fitted to shifts from −1.47 to +2.45 mm/s, so one outside that range may be further off."], "values": {"sites": {"Au1": {"isomer_shift_mm_per_s": null, "quadrupole_splitting_mm_per_s": 1.08, "Vzz_1e21_V_per_m2": 10.2, "asymmetry": 0, "Vzz_axis": "along c"}, "Au2": {"isomer_shift_mm_per_s": null, "quadrupole_splitting_mm_per_s": -1.19, "Vzz_1e21_V_per_m2": -11.2, "asymmetry": 0.19, "Vzz_axis": "along c (towards a neighbouring Zn)"}}}, "structure": {"cell": {"a": 4.408, "c": 10.802}, "sites": [["Sr", "2g", 0, 0.5, 0.247], ["Au", "1a", 0, 0, 0], ["Au", "2g", 0, 0.5, 0.6321], ["Zn", "1c", 0.5, 0.5, 0.5], ["Zn", "1d", 0, 0, 0.5], ["Zn", "2g", 0, 0.5, 0.8718], ["Ga", "1b", 0.5, 0.5, 0]], "relaxed_in": "r²SCAN", "starting_structure": "a calculated one from the Alexandria database"}, "ground_state": {"method": "r²SCAN", "program": "dft", "energy_above_hull_meV_per_atom": 16, "magnetic_order": "none"}, "notes_on_the_results": {"notes": ["The parameters are for atoms at rest. Velocities are for the γ ray of 77.3 keV. The splitting has the sign of eQVzz, for the ground level's tabulated quadrupole moment Q of +547 mb (Stone, IAEA, INDC(NDS)-0833, 2021). A site's number counts its element's sites in the structure's order.", "At Au1 the isomer shift comes out as +4.06 mm/s.", "At Au2 the isomer shift comes out as +5.49 mm/s.", "By Löwdin's projections in the DFT code, Au1's d orbitals hold 9.71 electrons, and dxy + dx²−y² − (dxz + dyz)/2 − dz² is −0.01, with z along the axis of Vzz; Au2's d orbitals hold 9.74 electrons, and dxy + dx²−y² − (dxz + dyz)/2 − dz² is 0.00, with z along the axis of Vzz. These counts move charge from anions to cations, so they compare only between sites with like neighbours, and to about 0.03 electron. A positive imbalance makes Vzz more positive, but uneven p orbitals, which aren't counted, often outweigh it.", "The isomer shift is against a source in Pt, from the density at the nucleus by a straight line that is fitted to the measured shifts of 12 sites. It misses those by nearly a fifth of their range, so the shift isn't given as a value."]}, "run_times": {"this_property": ["r²SCAN single point with electric field gradients (10 atoms, 1,960 k-points): 2.6 min on 4 vCPUs (Intel Xeon).", "r²SCAN single point with electric field gradients on a coarser k-mesh as a check (10 atoms, 864 k-points): 42 s on 4 vCPUs (Intel Xeon).", "r²SCAN single point (10 atoms, 432 k-points): 37 s on 4 vCPUs (AMD EPYC).", "Together these used 16 vCPU-minutes."]}}